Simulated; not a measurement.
{"formula": "InGa2Sb3", "space_group": "Cc", "property": "Seebeck coefficient against doping and temperature", "of": {"carriers": "electrons"}, "method": {"name": "Boltzmann equation at a constant relaxation time, on r²SCAN's bands with spin–orbit coupling and without rVV10", "program": "The DFT code and BoltzTraP2 26.3.1", "known_error": "In our tests on six undoped semimetals at 300 K, it had the wrong sign in four, and missed the measured coefficients by 9 to 177 μV/K. In later tests with the DFT code on ScAs and WSi₂, whose bands overlap by over 1 eV, it had the right signs, and missed their small coefficients by up to 7 μV/K. In our tests on 18 doped crystals with gaps under 1 eV in r²SCAN, it missed 76 measured coefficients by 24 μV/K in the median, and nine in ten by under 100."}, "notes": ["BoltzTraP2 interpolated the bands from 269 k-points that symmetry leaves distinct, and misses further points near the edges by about 3 meV.", "The undoped values hang on the gap, and the coefficient above all on the assumption that electrons and holes have the same relaxation time. At 300 K they hold only for a perfect crystal, since a real one's defects can outnumber so few carriers.", "Each mass is that of one parabolic band with as many electrons and the same conductivity or Seebeck coefficient. Those are of the electrons alone, and count the undoped crystal's own among them.", "The values without an axis are for grains of all orientations side by side. In so low a symmetry the axes are the conductivity's principal ones, which are found anew at each doping and temperature.", "While one sign of carrier conducts, the coefficient depends on how the relaxation time changes with energy, and not on its length. The second set of values has scattering in proportion to the density of states, which in doped crystals missed measurements by more, nearly always falling short, and sometimes had the wrong sign.", "Doping only moves the Fermi level in the static crystal's bands, which is crude at 10²¹ per cm³. Phonon drag and polarons are left out, and whether the crystal can be so doped or so heated isn't calculated.", "The remaining notes are on the crystal's structure and ground state.", "The ground state's two gaps alone don't show whether spin–orbit coupling has inverted the bands.", "With spin–orbit coupling a gap in r²SCAN+rVV10 is usually too narrow, unless the bands are inverted, so it needn't be nearer the real one than the gap without."], "caution": "Some of these results are doubtful; see the notes after them.", "values": {"net_doping_per_cm3": [1e+18, 1e+19, 1e+20, 1e+21], "seebeck_coefficient_microvolt_per_K": {"300 K": [-68, -83, -84, null], "600 K": [-145, -170, -137, null], "900 K": [-168, -237, -176, null]}, "seebeck_coefficient_with_scattering_by_density_of_states_microvolt_per_K": {"300 K": [-2, 50, -10, null], "600 K": [-35, 29, 56, null], "900 K": [-53, -4, 61, null]}, "seebeck_coefficient_by_axis_microvolt_per_K": {"best conducting": {"300 K": [-68, -89, -85, null], "600 K": [-148, -178, -138, null], "900 K": [-178, -246, -179, null]}, "second": {"300 K": [-68, -83, -85, null], "600 K": [-143, -165, -136, null], "900 K": [-158, -230, -177, null]}, "third": {"300 K": [-68, -77, -82, null], "600 K": [-144, -168, -136, null], "900 K": [-167, -235, -172, null]}}, "conductivity_over_relaxation_time_1e18_per_ohm_m_s": {"300 K": [0.79, 3.4, 19, null], "600 K": [0.73, 3.0, 18, null], "900 K": [1.3, 2.7, 17, null]}, "conductivity_over_relaxation_time_by_axis_1e18_per_ohm_m_s": {"best conducting": {"300 K": [0.79, 3.5, 21, null], "600 K": [0.75, 3.1, 20, null], "900 K": [1.3, 2.9, 19, null]}, "second": {"300 K": [0.79, 3.3, 18, null], "600 K": [0.73, 2.9, 17, null], "900 K": [1.2, 2.6, 16, null]}, "third": {"300 K": [0.78, 3.3, 18, null], "600 K": [0.72, 2.9, 17, null], "900 K": [1.2, 2.6, 16, null]}}, "undoped_seebeck_coefficient_microvolt_per_K": {"300 K": -160, "600 K": -114, "900 K": -142}, "undoped_seebeck_coefficient_with_scattering_by_density_of_states_microvolt_per_K": {"300 K": -142, "600 K": -70, "900 K": -61}, "undoped_seebeck_coefficient_by_axis_microvolt_per_K": {"best conducting": {"300 K": -156, "600 K": -112, "900 K": -151}, "second": {"300 K": -162, "600 K": -115, "900 K": -133}, "third": {"300 K": -162, "600 K": -116, "900 K": -142}}, "undoped_conductivity_over_relaxation_time_1e18_per_ohm_m_s": {"300 K": 0.083, "600 K": 0.46, "900 K": 1.2}, "undoped_conductivity_over_relaxation_time_by_axis_1e18_per_ohm_m_s": {"best conducting": {"300 K": 0.087, "600 K": 0.47, "900 K": 1.2}, "second": {"300 K": 0.082, "600 K": 0.46, "900 K": 1.1}, "third": {"300 K": 0.081, "600 K": 0.45, "900 K": 1.1}}, "undoped_carriers_of_each_sign_per_cm3": {"300 K": 5.5e+16, "600 K": 5.9e+17, "900 K": 2.9e+18}, "fermi_level_above_the_conduction_band_bottom_eV": {"300 K": [0.16, 0.36, 0.49, null], "600 K": [0.13, 0.29, 0.46, null], "900 K": [0.11, 0.21, 0.43, null]}, "conductivity_mass_in_electron_masses": {"300 K": [0.036, 0.084, 0.15, null], "600 K": [0.048, 0.094, 0.15, null], "900 K": [0.091, 0.11, 0.17, null]}, "seebeck_mass_in_electron_masses": {"300 K": [0.023, 0.13, 0.63, null], "600 K": [0.04, 0.17, 0.58, null], "900 K": [0.14, 0.24, 0.56, null]}, "highest_power_factor_over_relaxation_time_1e10_W_per_m_K2_s": {"300 K": 14, "600 K": 35, "900 K": 58}, "doping_at_that_power_factor_per_cm3": {"300 K": 8e+19, "600 K": 1e+20, "900 K": 2e+20}, "seebeck_coefficient_at_that_power_factor_microvolt_per_K": {"300 K": -92, "600 K": -123, "900 K": -141}, "with_a_coefficient_of_at_least_100_microvolt_per_K": {"highest_power_factor_over_relaxation_time_1e10_W_per_m_K2_s": {"300 K": 13}, "doping_at_that_power_factor_per_cm3": {"300 K": 7e+19}, "seebeck_coefficient_at_that_power_factor_microvolt_per_K": {"300 K": -100}}, "gap_of_these_bands_eV": 0.11}, "structure": {"cell": {"a": 7.64, "b": 13.249, "c": 7.629, "beta": 109.3}, "sites": [["In", "4a", 0, 0.0855, 0], ["Ga", "4a", 0.0002, 0.4168, -0.0002], ["Ga", "4a", 0.4995, 0.246, 0.9993], ["Sb", "4a", 0.3652, 0.4079, 0.1119], ["Sb", "4a", 0.3684, 0.2412, 0.6294], ["Sb", "4a", 0.3898, 0.0817, 0.1312]], "relaxed_in": "r²SCAN+rVV10", "starting_structure": "a calculated one from the Alexandria database"}, "ground_state": {"method": "r²SCAN+rVV10", "program": "dft", "energy_above_hull_meV_per_atom": 7, "magnetic_order": "none"}, "notes_on_the_results": {"notes": ["The undoped crystal's own electrons and holes change the coefficient by 10 μV/K or more up to 10¹⁸ per cm³ at 600 K and up to 10¹⁹ at 900 K, and the second set's often at heavier doping and lower temperature too. Those values hang on the gap, and on giving electrons and holes the same relaxation time. r²SCAN usually makes a gap too narrow. HSE06 gives these bands a gap of 0.40 eV.", "The bands have a gap of 0.11 eV, against a gap of 0.32 eV without spin–orbit coupling. A narrow gap or an overlap can change much with the method, and these results with it.", "Within 0.3 eV of their bottom, the conduction bands have minima at Γ (one valley).", "A null Seebeck coefficient at one doping is where the Fermi level would lie over 0.5 eV beyond the gap, which wasn't calculated.", "The highest power factor is sought among the dopings of 10¹⁷ to 10²¹ per cm³ that give the coefficient the carriers' own sign, and leave the Fermi level within 0.5 eV of the gap. At 900 K it is still rising at one of those limits. At 300 K its coefficient is under 100 μV/K in size, so the carriers' own conduction of heat would leave a poor thermoelectric.", "The remaining notes are on the crystal's structure and ground state.", "In r²SCAN+rVV10, a gap as narrow as this crystal's is often half the real one, or less."]}, "run_times": {"this_property": ["r²SCAN single point, 2 runs (12 atoms): 6 s (3×3×3 k-mesh) and 38 s (5×5×5 k-mesh) on 4 vCPUs.", "r²SCAN single point with band energies, 3 runs (12 atoms, 4×4×4 k-mesh): from 14 s (bands at 5 k-points) to 68 s (bands at 94 k-points) on 4 vCPUs, summing to 1.7 min.", "r²SCAN+SOC single point with band energies, 4 runs (12 atoms, 60 k-points): from 36 s (bands at 12 k-points) to 2.5 min (bands at 134 k-points) on 16 vCPUs (AMD EPYC), summing to 6.2 min.", "BoltzTraP2, band interpolation and Boltzmann transport (12 atoms, 16 bands, 269 irreducible k-points): 15 s on 4 vCPUs (AMD EPYC).", "BoltzTraP2, band interpolation and search for valleys (12 atoms, 16 bands, 269 irreducible k-points): 9 s on 4 vCPUs (AMD EPYC).", "Together these used 1.8 vCPU-hours."]}}